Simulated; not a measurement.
{"formula": "CsRbAu2Se2", "space_group": "Amm2", "property": "Bader charges", "method": {"name": "r²SCAN+rVV10, with Bader's analysis of the density", "program": "our DFT code", "known_error": "In our tests on over 100 crystals, our DFT code's and VASP's mean charges of an element differed by 0.01 e in the median, and by about 0.3 e at most, in perchlorates, where our DFT code's match a calculation with all the electrons."}, "notes": ["A Bader charge is not an oxidation state: in a salt it's usually smaller, and in an alloy it also counts how the atoms share the space.", "Our own script averages the atoms' charges, and gives any maximum of the density on a bond between two like atoms of a non-metal or metalloid to those atoms.", "The values leave out spin–orbit coupling.", "The remaining notes are on the crystal's structure and ground state.", "The gap in r²SCAN+rVV10 is typically 20 to 30% too narrow, by our tests."], "values": {"mean_charges_e": {"Cs": 0.78, "Rb": 0.82, "Au": -0.17, "Se": -0.63}, "mean_basin_volumes_Å3": {"Cs": 36.1, "Rb": 28.7, "Au": 32.8, "Se": 34.4}}, "structure": {"cell": {"a": 6.739, "b": 6.921, "c": 8.54}, "sites": [["Cs", "2a", 0, 0, 0], ["Rb", "2b", 0.5, 0, 0.2608], ["Au", "4c", 0.2492, 0, 0.6236], ["Se", "2a", 0, 0, 0.4171], ["Se", "2b", 0.5, 0, 0.8285]], "relaxed_in": "r²SCAN+rVV10", "starting_structure": "a calculated one from the Open Quantum Materials Database"}, "ground_state": {"method": "r²SCAN+rVV10", "program": "our DFT code", "energy_above_hull_meV_per_atom": 6, "magnetic_order": "none"}, "run_times": {"this_property": ["Our DFT code, r²SCAN+rVV10 single point with Bader charges (6 atoms, 192 k-points): 32 s on 4 vCPUs (Intel Xeon)."]}}